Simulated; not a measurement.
{"material": "amorphous SiO₂/largely crystalline HfO₂ with an oxide layer of 50% B and 50% Y", "family": "dipole layers between amorphous silica and largely crystalline hafnia", "design": {"dopant": "B", "codopant": "Y", "share": 50}, "added_cations_1e14_per_cm2": {"B": 3.63, "Y": 3.63}, "method": "Learned potentials made this structure. NEP89 quenched the two films, and PET-MAD relaxed them, and then, with every mass set to 25 u, melted the middle of the stack at 5000 K, held it at 3200 K for 4.5 ps, cooled it to 1400 K in 9 ps and then to 100 K, and relaxed it. r²SCAN at 500 eV (PAW, Γ point, dipole correction) then relaxed it for up to 12 steps, towards 0.12 eV/Å. Atoms tagged 0 stayed where the potentials put them, and those tagged 2 moved as one body. The undoped stacks' and crystalline oxides' values were calculated beforehand in the DFT code, with the same PAW files. A threshold shift is the vacuum step of a blank, which is the same stack with a layer of HfO₂, less this stack's.", "check_against_measurements": "This method missed its check: for six elements, differences between mean shifts were 0.32 V off, where 0.25 was allowed and predicting no change gives 0.44. That supports a large change's direction, and not its size. The other quantities are unchecked. No measured shift was compared for B. Measured with Y alone, in other stacks: −0.14 V for 0.1 nm of its oxide, and −0.22 V for 0.7 nm (Zheng et al., IEEE Transactions on Electron Devices, 2022).", "limits": "There is no silicon channel, gate metal or fixed charge, and the layer was put at the interface by hand. The potentials have no explicit long-range electrostatics. PET-MAD's energies favour large dipoles more than r²SCAN's do, so it probably exaggerates differences between layers. The slab's free faces can set its gap. The melt's height is fixed by an assumed volume for each oxide, which the added thickness mostly repeats.", "note": "This is one small glass. Its step scatters from glass to glass by 0.6 to 1.2 V, depending on the layer, so only the mean of many is a prediction. A state's shares are as the DFT code divides it among the atoms, and another division would give other shares.", "zero_of_the_shifts": "The blank only adds HfO₂ to HfO₂, which should shift nothing, yet its vacuum step lies 0.26 ± 0.05 V from that of the stack with no layer, for an unknown cause. So the zero of these shifts is unsure by about that much, and those from the blank were mostly more negative than the measured ones. This layer's mean shift is negative from the blank and positive from the stack with no layer, so the calculation doesn't show which way it moves a threshold.", "threshold_shift_of_all_cells_V": {"mean": -0.194, "standard_error": 0.08, "cells": 128, "mean_from_the_stack_with_no_layer": 0.071}, "r2SCAN": {"vacuum_step_hafnia_less_silica_eV": -0.562, "slab_gap_eV": 4.359, "highest_filled_state_shares": {"O": 0.96, "Si": 0.0, "Hf": 0.04, "Y": 0.0, "B": 0.0}, "lowest_empty_state_shares": {"O": 0.43, "Si": 0.02, "Hf": 0.51, "Y": 0.04, "B": 0.01}, "threshold_shift_V": -0.82, "largest_force_left_eV_per_angstrom": 0.146, "dopants": {"B": {"effective_coordination_number": 2.97, "oxygen_bond_angstrom": 1.369, "share_of_its_oxygens_on_Si": 0.25, "share_of_its_oxygens_on_Hf": 0.67}, "Y": {"effective_coordination_number": 5.5, "oxygen_bond_angstrom": 2.296, "share_of_its_oxygens_on_Si": 0.3, "share_of_its_oxygens_on_Hf": 0.7}}, "Si_O_Si_bridges": 41, "oxygens_on_one_Si": 15, "O_O_bonds": 0}, "structure_from_the_learned_potentials": {"cell_angstrom": [10.5, 10.5, 29.0], "elements": "O O O O O O O O Si O Si O O O Si O Si O O Si O Si O O Si Si Si O O O Si O O O Si O Si O O O Si O O O O O O O O Si Si Si Si O Si O O O O Si O O Si O Si O Si O O O Si Si Hf O O Hf Hf O O O O Hf O O O O O Hf O Hf O O O O Hf O O Hf O Hf O Hf O O O O O O Hf O O O O Hf Hf Hf O Hf O O Hf O O O Hf O Hf O O O Hf Hf O O Hf O Hf O O O Hf O Hf O O Y O O O Y Y O B O O B B O O Y O O O B", "tags": "00101010110110110010100000011110010101010110100010100010111100111010101121212222121221211112112121121212221122221211212211212212212211211112121111111111111111111111", "positions_angstrom": [[5.346, 7.885, 5.688], [6.791, 5.822, 6.089], [6.468, 10.109, 10.33], [0.037, 2.566, 6.904], [6.381, 8.212, 14.049], [3.437, 4.273, 8.323], [9.376, 5.866, 12.515], [1.665, 0.792, 5.936], [2.419, 8.386, 10.446], [6.162, 3.249, 11.943], [1.586, 2.216, 6.698], [7.323, 5.09, 10.144], [10.124, 7.536, 10.688], [2.336, 8.826, 7.434], [7.768, 0.317, 9.735], [1.767, 3.234, 10.266], [7.77, 0.373, 6.537], [4.191, 5.452, 6.064], [4.887, 5.227, 10.828], [1.474, 7.513, 7.911], [3.366, 3.762, 12.248], [8.383, 5.905, 6.358], [7.542, 0.557, 8.132], [5.347, 9.317, 7.884], [9.937, 8.491, 6.148], [5.214, 8.133, 8.999], [2.143, 9.734, 6.073], [1.291, 5.446, 11.611], [6.58, 1.149, 13.24], [4.007, 8.613, 10.034], [7.407, 2.168, 12.212], [5.153, 6.782, 8.084], [8.458, 3.424, 8.223], [0.86, 3.215, 12.91], [2.932, 2.97, 9.138], [1.265, 9.537, 10.269], [5.375, 6.476, 6.487], [0.4, 1.079, 14.239], [8.534, 5.994, 7.983], [9.968, 9.625, 12.295], [9.028, 3.075, 6.725], [6.452, 6.736, 12.315], [9.834, 4.974, 10.025], [8.937, 9.77, 6.238], [9.134, 9.917, 9.838], [9.098, 7.178, 5.611], [3.725, 9.862, 5.632], [1.899, 6.135, 7.131], [7.914, 1.622, 10.762], [8.52, 4.809, 9.094], [7.399, 9.424, 19.363], [2.922, 4.879, 6.892], [5.168, 9.394, 6.256], [10.449, 7.977, 7.602], [5.908, 1.83, 14.666], [0.84, 8.941, 5.369], [6.266, 7.551, 10.112], [8.772, 2.587, 13.036], [6.824, 3.071, 15.213], [10.2, 2.527, 13.881], [6.382, 10.398, 5.823], [2.355, 1.893, 8.084], [10.222, 9.176, 10.789], [4.281, 2.669, 10.056], [4.706, 3.658, 11.3], [8.192, 1.866, 6.029], [1.799, 3.902, 11.769], [2.261, 3.598, 6.1], [1.941, 7.208, 9.43], [8.988, 4.465, 5.874], [10.315, 6.006, 11.195], [6.257, 6.062, 10.83], [3.826, 2.211, 23.206], [0.614, 5.572, 18.055], [2.537, 3.964, 23.576], [6.947, 9.158, 15.775], [1.16, 3.963, 22.106], [0.038, 9.214, 21.809], [7.818, 5.706, 21.615], [7.812, 9.208, 21.615], [4.38, 2.278, 14.614], [3.822, 9.211, 23.206], [1.259, 2.001, 17.652], [5.291, 5.712, 21.808], [4.976, 7.461, 23.627], [3.313, 5.412, 17.683], [2.564, 9.212, 21.623], [4.852, 0.656, 17.506], [1.215, 3.805, 19.866], [7.292, 4.896, 15.838], [6.876, 0.385, 19.985], [7.782, 7.46, 23.567], [1.977, 9.138, 18.011], [2.017, 6.735, 16.13], [1.159, 7.464, 22.108], [9.287, 2.313, 18.443], [2.531, 0.462, 23.578], [2.606, 8.742, 16.151], [3.78, 2.471, 17.638], [3.828, 5.711, 23.204], [6.22, 2.18, 18.013], [6.411, 3.963, 22.101], [4.156, 7.474, 19.269], [10.223, 7.464, 23.631], [4.978, 3.962, 23.628], [2.534, 7.464, 23.579], [8.898, 9.58, 18.833], [1.55, 7.444, 20.026], [9.071, 9.211, 23.199], [2.568, 5.715, 21.622], [0.04, 2.214, 21.81], [5.287, 9.214, 21.811], [10.151, 7.474, 14.197], [9.073, 2.213, 23.199], [10.372, 9.58, 14.252], [10.453, 3.703, 17.355], [4.974, 0.463, 23.63], [5.701, 7.38, 17.981], [7.781, 0.464, 23.564], [10.221, 0.462, 23.628], [2.193, 5.6, 19.437], [7.554, 7.481, 16.708], [7.784, 3.965, 23.576], [6.402, 9.59, 17.896], [6.404, 0.463, 22.098], [7.815, 2.22, 21.616], [2.969, 9.0, 19.666], [0.043, 5.714, 21.815], [10.225, 3.961, 23.63], [3.922, 0.33, 19.259], [1.158, 0.463, 22.106], [9.072, 5.71, 23.202], [5.981, 5.405, 17.422], [1.868, 4.311, 16.138], [6.407, 7.463, 22.098], [6.772, 7.936, 19.693], [2.475, 2.188, 19.41], [0.391, 9.102, 16.222], [1.354, 0.5, 19.959], [2.566, 2.209, 21.624], [5.063, 3.898, 18.427], [5.288, 2.214, 21.81], [7.635, 2.243, 19.477], [3.698, 3.958, 19.806], [6.084, 5.865, 14.529], [5.805, 9.143, 12.032], [2.408, 8.061, 12.033], [8.568, 9.849, 15.059], [6.016, 0.534, 15.694], [0.166, 0.05, 18.124], [9.968, 6.913, 16.533], [3.276, 0.221, 16.294], [6.299, 6.862, 13.708], [8.801, 4.846, 17.166], [4.636, 8.311, 16.52], [2.384, 5.49, 16.626], [2.827, 8.961, 13.023], [10.142, 3.172, 15.371], [2.036, 9.09, 14.155], [2.483, 2.205, 15.61], [8.83, 5.733, 14.799], [6.535, 3.864, 19.891], [3.97, 9.637, 12.881], [9.46, 6.378, 13.779]]}, "structure_after_r2SCAN": {"cell_angstrom": [10.5, 10.5, 29.0], "elements": "O O O O O O O O Si O Si O O O Si O Si O O Si O Si O O Si Si Si O O O Si O O O Si O Si O O O Si O O O O O O O O Si Si Si Si O Si O O O O Si O O Si O Si O Si O O O Si Si Hf O O Hf Hf O O O O Hf O O O O O Hf O Hf O O O O Hf O O Hf O Hf O Hf O O O O O O Hf O O O O Hf Hf Hf O Hf O O Hf O O O Hf O Hf O O O Hf Hf O O Hf O Hf O O O Hf O Hf O O Y O O O Y Y O B O O B B O O Y O O O B", "tags": "00101010110110110010100000011110010101010110100010100010111100111010101121212222121221211112112121121212221122221211212211212212212211211112121111111111111111111111", "positions_angstrom": [[5.346, 7.885, 5.688], [6.791, 5.822, 6.089], [6.478, 9.782, 10.215], [0.037, 2.566, 6.904], [6.802, 7.88, 14.107], [3.437, 4.273, 8.323], [9.308, 5.533, 12.426], [1.665, 0.792, 5.936], [2.408, 8.305, 10.404], [6.14, 2.92, 11.986], [1.586, 2.216, 6.698], [7.299, 5.009, 10.114], [10.112, 7.365, 10.747], [2.336, 8.826, 7.434], [7.744, 0.097, 9.673], [1.768, 3.176, 10.262], [7.77, 0.373, 6.537], [4.191, 5.452, 6.064], [4.899, 5.01, 10.99], [1.474, 7.513, 7.911], [3.344, 3.503, 12.305], [8.383, 5.905, 6.358], [7.542, 0.557, 8.132], [5.347, 9.317, 7.884], [9.937, 8.491, 6.148], [5.214, 8.133, 8.999], [2.143, 9.734, 6.073], [1.279, 5.268, 11.694], [6.642, 0.684, 13.093], [3.903, 8.644, 9.876], [7.409, 1.855, 12.166], [5.153, 6.782, 8.084], [8.458, 3.424, 8.223], [0.813, 2.953, 12.859], [2.932, 2.97, 9.138], [1.204, 9.426, 10.405], [5.375, 6.476, 6.487], [0.543, 0.7, 14.051], [8.534, 5.994, 7.983], [9.717, 9.403, 12.308], [9.028, 3.075, 6.725], [6.616, 6.537, 12.316], [9.875, 4.884, 9.955], [8.937, 9.77, 6.238], [9.119, 9.705, 9.773], [9.098, 7.178, 5.611], [3.725, 9.862, 5.632], [1.899, 6.135, 7.131], [7.864, 1.374, 10.697], [8.52, 4.809, 9.094], [7.491, 8.73, 19.38], [2.922, 4.879, 6.892], [5.168, 9.394, 6.256], [10.449, 7.977, 7.602], [5.958, 1.266, 14.567], [0.84, 8.941, 5.369], [6.059, 7.39, 10.216], [8.787, 2.204, 12.968], [6.849, 2.524, 15.085], [10.225, 2.128, 13.798], [6.382, 10.398, 5.823], [2.355, 1.893, 8.084], [10.15, 9.003, 10.816], [4.268, 2.579, 10.035], [4.698, 3.428, 11.371], [8.192, 1.866, 6.029], [1.786, 3.717, 11.808], [2.261, 3.598, 6.1], [1.871, 7.14, 9.415], [8.988, 4.465, 5.874], [10.329, 5.825, 11.196], [6.215, 5.904, 10.869], [3.78, 1.566, 22.922], [0.728, 4.992, 17.829], [2.49, 3.319, 23.292], [7.308, 8.744, 15.867], [1.114, 3.318, 21.822], [-0.008, 8.568, 21.526], [7.772, 5.061, 21.332], [7.766, 8.563, 21.331], [4.432, 1.667, 14.437], [3.776, 8.566, 22.923], [1.271, 1.339, 17.395], [5.245, 5.067, 21.525], [4.93, 6.816, 23.344], [3.393, 4.726, 17.387], [2.518, 8.566, 21.34], [4.875, -0.034, 17.33], [1.218, 3.158, 19.517], [7.46, 4.318, 15.71], [6.887, -0.259, 19.763], [7.736, 6.815, 23.284], [2.051, 8.503, 17.829], [2.096, 6.096, 15.864], [1.113, 6.819, 21.824], [9.314, 1.644, 18.266], [2.485, -0.184, 23.294], [2.668, 8.122, 15.983], [3.794, 1.791, 17.433], [3.782, 5.066, 22.92], [6.222, 1.519, 17.774], [6.365, 3.318, 21.817], [4.187, 6.673, 19.066], [10.177, 6.819, 23.348], [4.932, 3.317, 23.345], [2.488, 6.819, 23.296], [8.936, 8.88, 18.697], [1.58, 6.798, 19.759], [9.025, 8.566, 22.915], [2.522, 5.07, 21.339], [-0.006, 1.568, 21.526], [5.241, 8.568, 21.527], [9.975, 7.17, 14.074], [9.026, 1.567, 22.916], [10.443, 9.197, 14.197], [10.508, 3.092, 17.279], [4.928, -0.183, 23.347], [5.776, 6.741, 17.766], [7.735, -0.181, 23.28], [10.175, -0.183, 23.344], [2.307, 4.977, 19.173], [7.744, 6.923, 16.624], [7.738, 3.319, 23.293], [6.436, 8.936, 17.773], [6.358, -0.182, 21.815], [7.768, 1.575, 21.332], [3.06, 8.268, 19.442], [-0.003, 5.069, 21.531], [10.179, 3.316, 23.346], [3.934, -0.356, 19.066], [1.111, -0.182, 21.822], [9.026, 5.065, 22.918], [6.063, 4.781, 17.188], [1.892, 3.66, 15.896], [6.36, 6.818, 21.814], [6.765, 7.255, 19.538], [2.481, 1.521, 19.152], [0.5, 8.477, 16.075], [1.312, -0.104, 19.701], [2.52, 1.564, 21.34], [5.066, 3.263, 18.15], [5.242, 1.568, 21.527], [7.622, 1.603, 19.219], [3.725, 3.313, 19.558], [6.376, 5.5, 14.453], [6.113, 8.944, 12.163], [2.473, 7.771, 11.913], [8.885, 9.705, 15.359], [6.093, -0.075, 15.519], [0.15, -0.571, 17.887], [10.067, 6.342, 16.466], [3.324, -0.411, 16.102], [6.585, 6.564, 13.714], [8.854, 4.253, 17.126], [4.632, 7.694, 16.439], [2.435, 4.836, 16.354], [2.96, 8.48, 12.989], [10.03, 2.628, 15.315], [2.063, 8.678, 14.028], [2.517, 1.566, 15.413], [9.085, 5.166, 14.744], [6.525, 3.224, 19.622], [4.225, 8.91, 13.026], [9.458, 5.973, 13.707]]}, "run_times": ["melt and quench of 2 cells with the learned potential PET-MAD, 64 runs (164 atoms): 2,114 to 5,485 s each on 4 vCPUs (AMD EPYC, Intel Xeon).", "r²SCAN relaxation, 128 runs (164 atoms): 118 to 1,173 s each on 16 vCPUs (AMD EPYC, Intel Xeon).", "HSE06 single point, 4 runs (164 atoms): 602 to 1,145 s each on 16 vCPUs (Intel Xeon)."]}